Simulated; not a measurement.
{"formula": "BaZnB2O5", "space_group": "C2", "property": "electric field gradients and quadrupole couplings", "method": {"name": "r²SCAN", "program": "dft", "known_error": "In our tests on 74 crystals, 83 quadrupole couplings of various elements lay typically 10% from the measured ones, and within 25% four times in five, though small ones can be far off."}, "notes": ["The gradients are for atoms at rest. Vzz is the tensor's principal value of largest size. A coupling is the size of eQVzz/h, for the isotope's tabulated quadrupole moment Q (Stone, IAEA, INDC(NDS)-0833, 2021). A site's number counts its element's sites in the structure's order.", "The remaining notes are on the crystal's structure and ground state.", "The gap in r²SCAN is typically 20 to 30% too narrow, by our tests."], "caution": "Some of these results are doubtful; see the notes after them.", "values": {"sites": {"Ba": {"Vzz_1e21_V_per_m2": -8.19, "asymmetry": 0.42, "isotope": "137Ba", "quadrupole_coupling_size_MHz": 46.7, "highest_NQR_line_MHz": 24.0}, "Zn": {"Vzz_1e21_V_per_m2": 10.4, "asymmetry": 0.04, "isotope": "67Zn", "quadrupole_coupling_size_MHz": 30.6, "highest_NQR_line_MHz": 9.17}, "B": {"Vzz_1e21_V_per_m2": 2.66, "asymmetry": 0.4, "Vzz_axis": "at 88° to its shortest bond (to O)", "isotope": "11B", "quadrupole_coupling_size_MHz": 2.61, "highest_NQR_line_MHz": 1.34}, "O1": {"Vzz_1e21_V_per_m2": 8.41, "asymmetry": 0.36, "isotope": "17O", "quadrupole_coupling_size_MHz": 5.21, "highest_NQR_line_MHz": 1.52}, "O2": {"Vzz_1e21_V_per_m2": -8.08, "asymmetry": 0.55, "isotope": "17O", "quadrupole_coupling_size_MHz": 5.0, "highest_NQR_line_MHz": 1.42}, "O3": {"Vzz_1e21_V_per_m2": -5.7, "asymmetry": 0.85, "isotope": "17O", "quadrupole_coupling_size_MHz": 3.53, "highest_NQR_line_MHz": 0.955}}}, "structure": {"cell": {"a": 6.281, "b": 9.171, "c": 4.164, "beta": 99}, "sites": [["Ba", "2a", 0, 0, 0], ["Zn", "2b", 0, 0.4027, 0.5], ["B", "4c", 0.1725, 0.6915, 0.3748], ["O", "2b", 0, 0.7593, 0.5], ["O", "4c", 0.1999, 0.2776, 0.7821], ["O", "4c", 0.2122, 0.5465, 0.4103]], "relaxed_in": "r²SCAN", "starting_structure": "a calculated one, made by putting other elements into a structure from the Materials Project or the Crystallography Open Database and relaxing it with the learned potential PET-OMat"}, "ground_state": {"method": "r²SCAN", "program": "dft", "energy_above_hull_meV_per_atom": 9, "magnetic_order": "none"}, "notes_on_the_results": {"notes": ["By Löwdin's projections, B's p orbital along the axis of Vzz holds 0.54 electrons, and the two across it 0.64 each on average. These counts move charge from anions to cations, so they compare only between sites with like neighbours, and to about 0.03 electron. In our tests an imbalance of under 0.2 electron followed the gradient poorly.", "Where the asymmetry is near 1, Vzz's sign and axis say little."]}, "run_times": {"this_property": ["r²SCAN single point with electric field gradients (9 atoms, 324 k-points): 17 s on 4 vCPUs (AMD EPYC).", "r²SCAN single point (9 atoms, 324 k-points): 24 s on 4 vCPUs (AMD EPYC).", "Together these used 2.7 vCPU-minutes."]}}